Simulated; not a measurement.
{"formula": "Ac", "space_group": "Fm-3m", "property": "optical response and colour of a metal", "method": {"name": "r²SCAN", "program": "dft", "known_error": "In our tests on 21 metals, its reflectance near 633 nm missed the measured one by 4 percentage points in the median, but by 19 to 28 in copper, TiN and AuAl₂, and in an earlier test by 38 in VN."}, "notes": ["The spectrum is that of independent particles, without local fields or spin–orbit coupling. The free electrons' damping isn't calculated, but taken as 0.1 eV. The transitions between bands are smeared by 0.1 eV, and their lifetimes, which would smooth peaks and dips, are left out.", "A reflectance is a flat surface's at normal incidence, and the colour is that of its mirror reflection in daylight. They and ε are means over polarisations. The film is free-standing and has that mean ε, and the sunlight is AM1.5G. The sphere is far smaller than the wavelength, and a value for a range is a mean over photon energy. The dip is the lowest clear local minimum from 390 to 750 nm, and its place is only rough.", "The lowest plasmon is taken as the first energy at which ε₁ rises through zero with an ε₂ under 2, or under 5 if that zero is sharp. The strongest peak of energy loss can lie far higher.", "The remaining notes are on the crystal's structure and ground state.", "A real form can lie above another if it is made at high pressure or temperature. DFT can also misrank two forms, as r²SCAN puts rutile above anatase, and hcp Co above bcc."], "caution": "The crystal's structure or ground state is in some doubt; see the notes after the results.", "structure": {"cell": {"a": 5.698}, "sites": [["Ac", "4a", 0, 0, 0]], "relaxed_in": "r²SCAN", "starting_structure": "a calculated one from the Materials Project"}, "values": {"lowest_plasmon_eV": 7.61, "interband_onset_eV": null, "reflectance_percent": {"450 nm": 63, "550 nm": 57, "633 nm": 61, "650 nm": 63}, "permittivity_at_633_nm": {"ε1": -7.4, "ε2": 15}, "dip_in_reflectance": {"wavelength_nm": 570, "reflectance_percent": 56}, "interband_ε2": {"0.5 eV": 38, "0.75 eV": 59, "1 eV": 53, "1.25 eV": 43, "1.5 eV": 24, "2 eV": 15, "3 eV": 13, "5 eV": 1.8}, "plasmonic_quality_−ε1/ε2_at_633_nm": 0.49, "colour_CIELAB": {"L*": 80, "a*": 4, "b*": -4, "C*": 6}, "sunlight_absorbed_by_an_opaque_piece_percent": 33, "daylight_through_a_10_nm_film_percent": 26, "absorption_of_a_small_sphere_in_water_um2_per_um3": {"400 to 700 nm": 15, "700 to 1350 nm": 4.0}, "mean_interband_ε2_from_800_to_2500_nm": 45}, "ground_state": {"method": "r²SCAN", "program": "dft", "energy_above_hull_meV_per_atom": 18, "magnetic_order": "none"}, "notes_on_the_results": {"notes": ["The mean ε₁ first rises through zero at 0.68 eV, but with an ε₂ of 59 that is too damped to count as a plasmon. The lowest zero that is sharp, or has little loss, is the plasmon at 7.61 eV.", "Up to 8 eV, the mean ε₂ of the transitions between bands has local peaks of 61 at 0.8 eV and 0.99 at 7.1 eV. It is already over 1 at 0.3 eV, the lowest energy that is looked at, so no onset is given. A clear window, in which it stays under 1 just above the plasmon, is looked for only where the plasmon lies under 5 eV.", "The absorption of a small sphere of it in water has no strong, clear peak between 0.5 and 5 eV, but rises to 299 μm² per μm³ by 5 eV. The sphere's plasmon needs ε₁ near −3.5 and a small ε₂.", "The remaining notes are on the crystal's structure and ground state.", "The crystal lies 18 meV per atom above another structure of this formula, one from the Materials Project in space group P6_3/mmc."]}, "run_times": {"this_property": ["r²SCAN single point with independent-particle optics (1 atom, 11×11×11 k-mesh, 25 empty bands): 19 s on 4 vCPUs (AMD EPYC)."]}}